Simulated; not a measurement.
{"property": "binding of a point defect to a dislocation", "host": "AlAs", "host_structure": "zinc-blende", "dislocation": "30° Shockley partial", "burgers_vector": "1/6⟨112⟩, 2.32 Å long", "line": "⟨110⟩", "glide_plane": "{111}", "core": "As core", "form": "glide set, with its core atoms paired along the line", "defect": "Si in place of As", "series": ["Substitutes for As, and its vacancy, at the 30° Shockley partial (As core) in AlAs, by defect", "Si in place of As at the dislocations of AlAs, by dislocation"], "definition": "The defect's energy in the perfect crystal less that at its best place found at the core, each over the same cell without it, so that a positive value means attraction. The defect is defined by the atoms added and removed, and may take any shape. The main value has the Fermi level at the middle of each method's own gap, and on each side the charge that HSE06 makes stable there, among those found. The cores' own bands keep their filling.", "cell": "A periodic cell of 576 atoms, 16.1 Å long along the line, has two straight dislocations of opposite sign, joined by a ribbon of intrinsic stacking fault. Each lies 19 Å from the nearest other, and the cell was strained to cancel its mean stress, except along the line. The two cores are chemically unlike, and can carry opposite charges, which shifts each one's electrostatic potential. One dislocation takes the defect.", "method": "Plane-wave PAW DFT in our DFT code, at 0 K, with no vibrations or spin–orbit coupling. Every run has a cutoff of 330 eV (the middle of its fade, and below the program's default for many elements), with our DFT code's larger frozen core for As, and Gaussian smearing of 0.01 eV. r²SCAN relaxed the structures, at its own lattice. The values in HSE06 and a dielectric-dependent r²SCAN hybrid (12.1% exact exchange, which is 1/ε∞ in r²SCAN) are single points on those. Each supercell's energy follows our DFT code's search for lower electronic states, magnetic ones included. The reference is a perfect supercell of 576 atoms with the same length along the line. Forces are under 0.02 eV/Å, at the k-point (¼, ¼, ¼). Charged cells have Kumagai and Oba's correction, with r²SCAN's static permittivity (a mean of 10.3), and the two cells are aligned by the potential at the atoms farthest from the cores. A charge counts only where our own test finds its carriers bound to the defect, and not spread through the cell or along a core. A carrier that only a hybrid's own relaxation would trap is missed.", "search": "At the core the learned potential PET-MAD made 62 relaxations, from unlike sites and from random leaps. At each charge of the main search another learned potential relaxed 41 starts. DFT relaxed 15 structures: the lowest of those and some sites picked for their strain or bonding, and at other charges its own lowest and some with a bond opened. The perfect crystal was searched likewise, with 3 in DFT.", "known_errors": "This kind of calculation missed its small check against measurements. In Si, r²SCAN binds neutral O 44% and neutral B 90% more strongly than measured, and neutral Au 53% more weakly, though measurements average over sites. A weaker check of sites, mostly against images of nitride alloys, passed with 9 of 10: in eight cases in GaN, AlN and diamond (four from one experiment) r²SCAN puts the solute on the observed side of the core, as its size alone would, and in GaN it picks the dislocation that gathers more Al, but not the one that gathers more Mg. Binding energies in other hosts, and the charge levels, are unchecked. In 15 repeats, a cell with 1.8 times the atoms changed r²SCAN's binding by 0.025 eV (3%) on average, and by up to 0.08 eV (20%) for a charged dopant in GaAs. In 5, a longer line changed it by 0.016 eV (1%) on average. In 29 random cases, two searches from different seeds, one twice as wide and neither with exchanges of atoms, gave main values within 0.05 eV in 25. For a vacancy and an interstitial in SiC they differed by 0.6 and 0.7 eV (19 and 66%). In 6 cases the energy at some charge differed by over 0.1 eV, so the other charges and the levels are less sure. On 67 bindings in 14 semiconductors, r²SCAN in VASP differed by 0.024 eV (2%) on average, and at most by 0.18 eV (43%), for Cu in InP. That leaves out five in which VASP ended in another spin state, and those in which it gave no value. In 58 tests of r²SCAN, PBEsol and RPBE on small cells, these settings gave forces within 0.5% of those at 600 eV with the default cores.", "doubts": ["A charged defect's binding here includes the electrostatic potential of a charged line, which depends on the distance to the other core, and in a real crystal on its screening."], "charge": {"at_the_core": -1, "in_the_perfect_crystal": -1}, "binding_energy_eV": {"r²SCAN": 0.9, "HSE06": 0.89, "dielectric-dependent r²SCAN hybrid": 0.94}, "agreement": "All find attraction. They span 0.05 eV, or 5% of their mean size.", "by_charge": {"+1": {"r²SCAN at the core": "changes the other dislocation's bonds, probably by passing carriers to it", "r²SCAN in the perfect crystal": "leaves holes in a band"}, "0": {"r²SCAN at the core": "leaves holes in a band", "r²SCAN in the perfect crystal": "4 Al at 2.42–2.47 Å, 1.0 μB"}, "−1": {"r²SCAN at the core": "3 Al + 1 As at 2.38–2.49 Å, 0.0 μB", "r²SCAN in the perfect crystal": "4 Al at 2.40 Å, 0.0 μB", "binding_eV": {"r²SCAN": 0.9, "HSE06": 0.89}}, "−2": {"r²SCAN at the core": "3 Al + 1 As at 2.38–2.50 Å, 1.0 μB, but not stable while the clean core is neutral, so the core itself may hold these carriers", "r²SCAN in the perfect crystal": "not calculated"}, "−3": {"r²SCAN at the core": "3 Al + 1 As at 2.38–2.51 Å, 0.0 μB, but not stable while the clean core is neutral, so the core itself may hold these carriers", "r²SCAN in the perfect crystal": "not calculated"}}, "charge_levels": {"about": "Transitions between the charges that count, in eV above the perfect crystal's valence edge, so with no shallow, hydrogen-like ones. HSE06 has only the charges that r²SCAN makes stable in or near its gap, at the core or in the crystal. The core's are given only within the window in which the clean core stays neutral, as judged by the clean array's bands and by opening a bond to trap two carriers.", "r²SCAN": {"crystal's_gap": 1.81, "in_the_perfect_crystal": {"0/−1": 0.19}, "window": [0.69, 1.05], "at_the_core": "none found", "binding_eV_with_the_Fermi_level_at_the_window's_ends": [0.9, 0.9]}, "HSE06": {"crystal's_gap": 2.09, "in_the_perfect_crystal": {"0/−1": 0.29}, "window": [0.68, 1.34], "at_the_core": "none found", "binding_eV_with_the_Fermi_level_at_the_window's_ends": [0.89, 0.89]}}, "by_place": {"about": "r²SCAN's binding at each unlike place that it relaxed, with the charge −1 there and in the perfect crystal.", "columns": ["x from the core's middle (Å)", "y", "the clean site's volume (% over the crystal's)", "nearest atoms", "binding (eV)"], "rows": [[-0.2, -0.9, 5.5, "3 Al + 1 As at 2.38–2.49 Å", 0.9], [-0.2, -0.9, 4.8, "3 Al + 1 As at 2.38–2.49 Å", 0.9], [-3.3, -0.8, 4.4, "4 Al at 2.42–2.44 Å", 0.36], [-2.0, 2.5, 6.2, "4 Al at 2.43–2.44 Å", 0.31], [1.0, -4.2, -5.0, "4 Al at 2.36–2.39 Å", 0.04], [9.7, 9.1, 0.0, "4 Al at 2.40 Å", 0.02, "between the dislocations"]]}, "structures_in_r²SCAN": {"about": "Of the main states. Atoms are given in Å from the guest, with z along the line, and at the core y normal to {111}. The crystal's nearest neighbours are 2.46 Å apart. A Löwdin charge depends on its basis, and suits only a comparison of the two places.", "clean_core": {"period_ang": 8.03, "in_8.03_ang_of_line": {"rings_of_3_4_5_or_7_atoms": {"5": 3}, "atoms_without_their_four_usual_neighbours": {"As bonded to 3 Al and 1 As": 2}}, "shortest_and_longest_bonds_ang": {"Al–As": [2.41, 2.55], "As–As": [2.53, 2.53]}, "least_and_greatest_bond_angle_deg": [91, 125]}, "at_the_core": {"ang_from_the_core's_middle": 0.9, "side": "the extra half-plane's (compressed)", "clean_site's_Voronoi_volume_percent_over_the_crystal's": 5.5, "clean_site's_neighbours": {"Al": 3, "As": 1}, "electron's_potential_energy_at_the_clean_site_over_the_far_atoms'_eV": -0.8, "nearest_atoms": "3 Al + 1 As at 2.38–2.49 Å", "ang_off_its_site": 0.02, "host_atoms_that_moved_over_0.3_bonds": 0, "Lowdin_charge_e": -0.19, "moment_added_to_the_cell_muB": 0.0, "charge_correction_eV": 0.07, "atoms": ["Si 0.00 0.00 0.00", "Al 2.15 0.98 0.30", "Al -0.03 -2.34 0.64", "Al -2.01 1.00 0.98", "As -0.03 0.01 -2.49", "As -3.44 0.18 -0.89", "Al -2.19 1.02 -2.82", "As 1.18 -3.30 -1.28", "As 3.41 0.15 -1.62", "As 1.86 3.42 -0.09", "Al -0.04 -2.37 -3.14", "As 3.18 0.18 2.44", "As -2.33 -3.17 0.92", "As -1.78 3.44 1.53", "Al 2.04 0.97 -3.50", "As 1.05 -3.06 2.74", "Al -3.47 -2.28 -1.03", "Al 3.41 -2.31 -1.47", "As -3.16 0.18 3.06"]}, "in_the_perfect_crystal": {"nearest_atoms": "4 Al at 2.40 Å", "ang_off_its_site": 0.0, "host_atoms_that_moved_over_0.3_bonds": 0, "Lowdin_charge_e": -0.43, "moment_added_to_the_cell_muB": 0.0, "charge_correction_eV": 0.07, "atoms": ["Si 0.00 0.00 0.00", "Al -1.13 0.80 -1.96", "Al -1.13 0.80 1.96", "Al 2.26 0.80 0.00", "Al 0.00 -2.40 0.00", "As -0.01 0.01 -4.02", "As -0.01 0.01 4.02", "As 2.33 3.28 0.00", "As 3.49 0.01 -2.00", "As 1.16 -3.29 2.00", "As -2.32 -3.29 0.00", "As -3.48 0.01 -2.02", "As 1.16 -3.29 -2.00", "As -1.17 3.28 -2.02", "As -3.48 0.01 2.02", "As 3.49 0.01 2.01", "As -1.17 3.28 2.02"]}}, "run_times": ["r²SCAN relaxation of the host alone in the dipole's cell, with a search for lower electronic states, in our DFT code (576 atoms): 28 s on one H100.", "a search of a defect's sites and shapes, with the learned potential PET-MAD, 2 runs (576 atoms): 176 to 249 s each on 16 vCPUs (AMD EPYC, Intel Xeon).", "r²SCAN relaxation of the defect in the dipole's cell, with a search for lower electronic states, in our DFT code, 15 runs (576 atoms): 28 to 156 s each on one H100.", "relaxations with a learned potential, and not DFT, 8 runs (576 atoms): 2 to 9 s each on one shared H100.", "r²SCAN relaxation of the host after the guest has left, in the dipole's cell, with a search for lower electronic states, in our DFT code (576 atoms): 37 s on one H100.", "HSE06 single point of the defect in the dipole's cell, with a search for lower electronic states, in our DFT code, 2 runs (576 atoms): 49 s each on one H100.", "HSE06 single point of the host alone in the dipole's cell, with a search for lower electronic states, in our DFT code (576 atoms): 48 s on one H100.", "r²SCAN relaxation of carriers that the clean core traps, in the dipole's cell, with a search for lower electronic states, in our DFT code, 2 runs (576 atoms): 32 to 42 s each on one H100.", "HSE06 single point of carriers that the clean core traps, in the dipole's cell, with a search for lower electronic states, in our DFT code (576 atoms): 60 s on one H100.", "dielectric-dependent r²SCAN hybrid single point of the defect in the dipole's cell, with a search for lower electronic states, in our DFT code (576 atoms): 68 s on one H100.", "dielectric-dependent r²SCAN hybrid single point of the host alone in the dipole's cell, with a search for lower electronic states, in our DFT code (576 atoms): 67 s on one H100.", "r²SCAN relaxation of the host alone in the perfect supercell, with a search for lower electronic states, in our DFT code (576 atoms): 24 s on one H100.", "r²SCAN relaxation of the defect in the perfect supercell, with a search for lower electronic states, in our DFT code, 3 runs (576 atoms): 26 to 108 s each on one H100.", "HSE06 single point of the defect in the perfect supercell, with a search for lower electronic states, in our DFT code, 2 runs (576 atoms): 49 to 60 s each on one H100.", "HSE06 single point of the host alone in the perfect supercell, with a search for lower electronic states, in our DFT code (576 atoms): 50 s on one H100.", "dielectric-dependent r²SCAN hybrid single point of the defect in the perfect supercell, with a search for lower electronic states, in our DFT code (576 atoms): 70 s on one H100.", "dielectric-dependent r²SCAN hybrid single point of the host alone in the perfect supercell, with a search for lower electronic states, in our DFT code (576 atoms): 72 s on one H100."]}